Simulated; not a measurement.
{"formula": "Au3Sn2Ge2", "space_group": "C2/m", "property": "orbital make-up of the electronic states", "method": {"name": "r²SCAN, with Löwdin's projections of the states", "program": "our DFT code", "known_error": "In our tests on 61 crystals, our DFT code and VASP agreed within 0.05 eV on a centre and 1 point on a share nine times in ten, but another choice of orbitals often changes a share by 10 to 60% of itself, and typically moves a centre by 0.1 eV, or by 0.3 for an early metal's d and 0.7 for a metal's p."}, "notes": ["Our DFT code projects the states on free atoms' orbitals, made orthogonal by Löwdin's method, and our own script averages over energy, so counts and shares are approximate.", "A shell's centre is the mean energy of the middle 80% of its filled states, over all its element's atoms, and its marks are the means around their 10% and 90% points. Its count includes its share of the bonds, so a formally empty shell has one too.", "Energies are from the Fermi level, and states are counted down to −12 eV, or −17 for Sn 5s, Sn 5p, Ge 4s and Ge 4p. A shell may have gaps between its marks, so its centre is a mean and needn't be a level. Weight in a distant band can pull a mark far out, and the centre too.", "Densities of states are of both spins, and are converged to about 5%, except beside narrow peaks and in dips. Those at the Fermi level are averaged over about 0.1 eV, so beside a steep edge they take in its tail.", "The rest of the states lies in shells that aren't named, such as most elements' outer s, or in no orbital, as between the atoms. Most metals' empty p shells aren't projected on, so their neighbours' counts and shares take in part of that weight.", "These states are calculated without spin–orbit coupling, which would split Au 5d and Sn 5p."], "values": {"filled_shells": {"Au 5d": {"electrons_per_atom": 9.6, "centre_eV": -4.95, "lower_mark_eV": -6.2, "upper_mark_eV": -3.6}, "Sn 5s": {"electrons_per_atom": 1.8, "centre_eV": -6.8, "lower_mark_eV": -9.4, "upper_mark_eV": -1.6}, "Sn 5p": {"electrons_per_atom": 2.3, "centre_eV": -3.5, "lower_mark_eV": -7.1, "upper_mark_eV": -0.6}, "Ge 4s": {"electrons_per_atom": 1.6, "centre_eV": -8.45, "lower_mark_eV": -11.5, "upper_mark_eV": -2.5}, "Ge 4p": {"electrons_per_atom": 2.8, "centre_eV": -3.68, "lower_mark_eV": -8.4, "upper_mark_eV": -0.7}}, "states_at_the_fermi_level_per_eV_per_atom": 0.32, "mean_states_per_eV_per_atom_in_ranges_from_the_fermi_level": {"−1.5 to 0 eV": 0.41, "−0.3 to 0 eV": 0.3, "0 to 0.3 eV": 0.34, "0 to 1.5 eV": 0.37}, "shares_at_the_fermi_level_percent": {"Sn 5p": 42, "Ge 4p": 25, "Au 5d": 10, "Sn 5s": 6, "Ge 4s": 4, "the rest": 13}, "states_at_the_fermi_level_per_eV_per_atom_of_its_element": {"Au 5d": 0.074, "Sn 5s": 0.064, "Sn 5p": 0.47, "Ge 4s": 0.047, "Ge 4p": 0.28}}, "structure": {"cell": {"a": 12.19, "b": 3.947, "c": 7.566, "beta": 122.82}, "sites": [["Au", "2a", 0, 0, 0], ["Au", "4i", 0.1455, 0, 0.625], ["Sn", "4i", 0.4014, 0, 0.6684], ["Ge", "4i", 0.2278, 0, 0.084]], "relaxed_in": "r²SCAN", "starting_structure": "a calculated one from the Alexandria database"}, "ground_state": {"method": "r²SCAN", "program": "our DFT code", "energy_above_hull_meV_per_atom": 111, "magnetic_order": "none"}, "notes_on_the_results": {"notes": ["Within 1.5 eV of the Fermi level the density of states, per eV and atom and averaged over about 0.1 eV, is highest (0.47) at −1.25 eV. Within 1.5 eV of the Fermi level it is lowest (0.30) at −0.15 eV."]}, "run_times": {"this_property": ["Our DFT code, r²SCAN single point with density of states (7 atoms, 10×10×10 k-mesh, 19×19×19 k-mesh for the density of states): 92 s on 16 vCPUs (AMD EPYC)."]}}